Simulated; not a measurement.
{"formula": "MgTi2V", "space_group": "P4/mmm", "property": "relaxed structure and formation energy", "method": {"name": "r²SCAN", "program": "dft", "known_error": "On magnetic metals in our tests, it missed measured formation enthalpies by 0.08 eV per atom and volumes by 2% on average. Its competing phases and elements may have used any of our builds. Put on one zero, their energies agreed within 0.13 meV per atom in nine of ten, but about one magnetic run in fifty ended in another state."}, "notes": ["A learned potential took the relaxation's first steps, and DFT finished it. No distortion of lower symmetry was looked for, except any that an order of spins or orbitals brings, so the crystal may be unstable against one.", "The hull is built from a list of measured and predicted phases of these elements, in the same method. Most of those were relaxed by a learned potential and then loosely by DFT, which in a few left the potential's cell as it was.", "In our tests the cohesive energies of 22 transition metals missed by 0.4 eV per atom on average, and a compound carries its elements' errors in proportion.", "The states at the Fermi level are averaged over about 0.1 eV.", "The formation energy is relative to hcp Mg, ω-Ti (lower in r²SCAN than its usual form) and bcc V.", "Our list of phases has no other structure of this formula, so none was compared.", "r²SCAN can give a metal moments that are too large, or that the real one lacks, and can choose the wrong order."], "structure": {"cell": {"a": 3.16, "c": 7.132}, "sites": [["Mg", "1a", 0, 0, 0], ["Ti", "2h", 0.5, 0.5, 0.2893], ["V", "1b", 0, 0, 0.5]], "relaxed_in": "r²SCAN", "before_relaxation": {"source": "a calculated one from the Alexandria database", "space_group": "P4/mmm", "cell": {"a": 3.124, "c": 7.205}, "sites": [["Mg", "1a", 0, 0, 0], ["Ti", "2h", 0.5, 0.5, 0.2973], ["V", "1b", 0, 0, 0.5]]}}, "values": {"formation_energy_eV_per_atom": 0.073, "energy_above_hull_meV_per_atom": 79, "cohesive_energy_eV_per_atom": 3.86, "band_gap_eV": 0.0, "states_at_fermi_level_per_eV_per_atom": 0.63, "unenhanced_sommerfeld_coefficient_mJ_per_K2_per_mol_of_atoms": 1.49, "density_g_per_cm3": 3.99, "volume_Å3_per_atom": 17.8, "magnetic_order": "ferromagnetic", "kind_of_order_is_decided_in_this_method": true, "net_moment_μB_per_formula_unit": 1.14, "dimensions_of_bonding": 3, "is_polar": false, "nearest_neighbours_Å": {"Ti–V": 2.69, "Mg–Ti": 3.04}, "neighbours": {"Mg": "8 Ti at 3.04 Å and 4 Mg at 3.16 Å", "Ti": "4 V at 2.69 Å, 5 Ti (1 at 3.01 and 4 at 3.16 Å) and 4 Mg at 3.04 Å", "V": "8 Ti at 2.69 Å and 4 V at 3.16 Å"}, "shortest_distances_of_other_pairs_Å": {"Mg–V": 3.57}, "lowest_mixture_of_other_formulas": [{"formula": "TiV2", "space_group": "I4/mmm", "share_of_atoms": 0.375, "formation_energy_eV_per_atom": -0.016, "structure_is_from": "Alexandria"}, {"formula": "Ti", "share_of_atoms": 0.375}, {"formula": "Mg", "share_of_atoms": 0.25}], "energy_above_that_mixture_meV_per_atom": 79}, "run_times": {"relaxation_and_ground_state": ["The learned potential PET-OMat, first guess at the structure, which DFT may not use (4 atoms): 10 s on 4 vCPUs (AMD EPYC).", "r²SCAN single point, 11 runs: from 5 s (4 atoms, 600 k-points, light settings) to 69 s (8 atoms, 400 k-points, spin-polarised, light settings) on 4 vCPUs (Intel Xeon), summing to 4.2 min.", "r²SCAN single point, 3 runs (spin-polarised): from 10 s (16 atoms, 192 k-points, light settings) to 28 s (8 atoms, 1,452 k-points) on 16 vCPUs, summing to 49 s.", "r²SCAN relaxation (4 atoms, 576 k-points, spin-polarised, 6 steps): 24 s on 4 vCPUs (Intel Xeon).", "r²SCAN relaxation, 3 runs (spin-polarised): from 11 s (4 atoms, 2,904 k-points, 5 steps) to 17 s (8 atoms, 288 k-points, 5 steps) on 16 vCPUs, summing to 44 s.", "r²SCAN single point with band energies (4 atoms, 2,904 k-points, bands at 288 k-points, spin-polarised): 7 s on 16 vCPUs (AMD EPYC).", "Together these used 46 vCPU-minutes."]}}